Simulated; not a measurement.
{"material": "amorphous SiO₂/largely crystalline HfO₂ with an oxide layer of 75% Ti and 25% Y", "family": "dipole layers between amorphous silica and largely crystalline hafnia", "design": {"dopant": "Ti", "codopant": "Y", "share": 25}, "added_cations_1e14_per_cm2": {"Ti": 5.44, "Y": 1.81}, "method": "Learned potentials made this structure. NEP89 quenched the two films, and PET-MAD relaxed them, and then, with every mass set to 25 u, melted the middle of the stack at 5000 K, held it at 3200 K for 4.5 ps, cooled it to 1400 K in 9 ps and then to 100 K, and relaxed it. r²SCAN at 500 eV (PAW, Γ point, dipole correction) then relaxed it for up to 12 steps, towards 0.12 eV/Å. Atoms tagged 0 stayed where the potentials put them, and those tagged 2 moved as one body. The undoped stacks' and crystalline oxides' values were calculated beforehand in the DFT code, with the same PAW files. A threshold shift is the vacuum step of a blank, which is the same stack with a layer of HfO₂, less this stack's.", "check_against_measurements": "This method missed its check: for six elements, differences between mean shifts were 0.32 V off, where 0.25 was allowed and predicting no change gives 0.44. That supports a large change's direction, and not its size. The other quantities are unchecked. Measured with Ti alone, in other stacks: about +0.25 V for 1 nm of its oxide (Maeng et al., Applied Physics Letters 96, 082905, 2010). Measured with Y alone, in other stacks: −0.14 V for 0.1 nm of its oxide, and −0.22 V for 0.7 nm (Zheng et al., IEEE Transactions on Electron Devices, 2022).", "limits": "There is no silicon channel, gate metal or fixed charge, and the layer was put at the interface by hand. The potentials have no explicit long-range electrostatics. PET-MAD's energies favour large dipoles more than r²SCAN's do, so it probably exaggerates differences between layers. The slab's free faces can set its gap. The melt's height is fixed by an assumed volume for each oxide, which the added thickness mostly repeats.", "note": "This is one small glass. Its step scatters from glass to glass by 0.6 to 1.2 V, depending on the layer, so only the mean of many is a prediction. A state's shares are as the DFT code divides it among the atoms, and another division would give other shares.", "zero_of_the_shifts": "The blank only adds HfO₂ to HfO₂, which should shift nothing, yet its vacuum step lies 0.26 ± 0.05 V from that of the stack with no layer, for an unknown cause. So the zero of these shifts is unsure by about that much, and those from the blank were mostly more negative than the measured ones. This layer's mean shift is negative from the blank and positive from the stack with no layer, so the calculation doesn't show which way it moves a threshold.", "threshold_shift_of_all_cells_V": {"mean": -0.105, "standard_error": 0.063, "cells": 127, "mean_from_the_stack_with_no_layer": 0.158}, "r2SCAN": {"vacuum_step_hafnia_less_silica_eV": -1.157, "slab_gap_eV": 3.055, "highest_filled_state_shares": {"O": 0.96, "Si": 0.0, "Hf": 0.04, "Ti": 0.0, "Y": 0.0}, "lowest_empty_state_shares": {"O": 0.2, "Si": 0.02, "Hf": 0.01, "Ti": 0.77, "Y": 0.01}, "threshold_shift_V": -0.336, "largest_force_left_eV_per_angstrom": 0.077, "dopants": {"Ti": {"effective_coordination_number": 4.21, "oxygen_bond_angstrom": 1.845, "share_of_its_oxygens_on_Si": 0.29, "share_of_its_oxygens_on_Hf": 0.71}, "Y": {"effective_coordination_number": 4.6, "oxygen_bond_angstrom": 2.22, "share_of_its_oxygens_on_Si": 0.3, "share_of_its_oxygens_on_Hf": 0.7}}, "Si_O_Si_bridges": 43, "oxygens_on_one_Si": 10, "O_O_bonds": 0}, "HSE06_on_that_structure": {"vacuum_step_hafnia_less_silica_eV": -1.252, "slab_gap_eV": 4.314}, "structure_from_the_learned_potentials": {"cell_angstrom": [10.5, 10.5, 29.0], "elements": "O Si Si O O Si Si O O Si O O Si O O O O O Si O O O O O O O O O Si O O Si O O O Si Si O O O Si O O O Si O O Si O O Si Si Si O Si O O O O Si O O Si Si Si O Si Si O O O O Hf Hf O Hf Hf O O O Hf Hf O O O O O O O O O O Hf O O O Hf Hf Hf O O O O O O Hf O Hf O O O O O O O O O Hf Hf Hf O O O Hf O O O Hf O O Hf Hf Hf O O Hf O O Hf O O Hf O Hf O O Ti Ti Y O O O Ti O O O O O O Ti O O O Ti Ti O Y", "tags": "10001011111010010011000010101010111011110000100001011100011010100010011012111211221212221212222112122111222112121122222121111112121121222211112211111111111111111111111", "positions_angstrom": [[0.035, 0.238, 9.775], [2.773, 7.508, 6.068], [5.548, 6.995, 6.872], [3.584, 1.217, 7.813], [2.583, 1.253, 10.136], [3.217, 6.475, 8.578], [9.654, 3.642, 9.699], [1.544, 2.807, 14.03], [4.486, 10.061, 9.856], [4.959, 9.183, 11.174], [8.462, 2.567, 9.162], [2.497, 7.604, 7.667], [1.299, 1.367, 13.407], [8.548, 8.969, 5.91], [0.393, 4.509, 6.646], [0.226, 8.974, 15.676], [6.854, 7.806, 7.384], [10.115, 5.268, 9.009], [3.999, 1.049, 9.378], [3.782, 9.114, 12.294], [9.142, 8.653, 8.48], [6.147, 5.694, 6.11], [2.276, 0.732, 5.68], [8.913, 0.657, 7.447], [1.725, 4.911, 11.695], [10.33, 0.14, 5.302], [0.794, 1.497, 11.901], [8.212, 4.478, 7.354], [9.415, 10.161, 13.411], [4.796, 1.503, 5.53], [0.533, 2.792, 9.565], [2.027, 4.667, 6.6], [2.951, 6.679, 10.153], [8.364, 8.56, 11.146], [5.134, 2.15, 9.8], [0.05, 9.358, 8.9], [5.359, 3.778, 9.601], [6.19, 10.036, 11.871], [5.622, 7.766, 10.835], [2.414, 8.191, 14.426], [6.69, 4.342, 6.811], [7.545, 0.778, 5.186], [4.416, 7.71, 5.916], [2.776, 3.269, 6.19], [7.653, 10.085, 11.229], [5.593, 3.934, 7.953], [2.401, 5.958, 5.632], [9.656, 5.201, 7.462], [9.346, 6.672, 6.851], [8.624, 0.428, 12.212], [8.824, 0.057, 5.915], [3.19, 5.434, 11.197], [9.968, 8.14, 11.43], [0.429, 8.303, 10.129], [1.202, 10.078, 6.008], [2.55, 5.073, 8.088], [4.798, 6.534, 8.232], [10.417, 9.083, 12.672], [3.972, 4.344, 10.27], [6.364, 1.635, 5.943], [6.55, 4.563, 10.344], [6.475, 1.238, 7.526], [1.006, 1.433, 10.3], [3.366, 1.736, 6.297], [7.773, 1.135, 8.509], [0.888, 9.844, 7.598], [3.307, 9.395, 13.822], [8.456, 7.984, 7.176], [6.737, 3.186, 5.698], [9.714, 4.603, 16.473], [7.528, 0.147, 9.73], [1.851, 8.677, 5.414], [4.752, 3.376, 19.743], [4.59, 2.159, 23.388], [10.439, 0.723, 14.201], [2.888, 5.346, 18.065], [9.918, 5.744, 18.13], [2.839, 1.01, 23.812], [2.023, 10.434, 16.891], [6.886, 5.803, 13.494], [2.837, 10.076, 22.284], [6.343, 10.075, 22.283], [9.275, 7.668, 18.21], [4.59, 3.412, 21.806], [6.453, 9.708, 20.074], [6.342, 8.702, 23.753], [9.84, 8.701, 23.764], [8.101, 8.664, 21.801], [9.125, 9.955, 19.849], [2.838, 6.263, 23.813], [7.861, 5.266, 18.197], [4.59, 0.687, 21.997], [9.838, 4.821, 22.289], [8.089, 5.94, 21.993], [6.341, 1.01, 23.811], [3.082, 9.698, 20.126], [8.123, 8.31, 19.81], [4.59, 7.409, 23.385], [0.981, 4.045, 15.463], [1.082, 8.663, 21.801], [8.092, 3.414, 21.804], [6.472, 7.49, 18.94], [7.307, 7.038, 16.132], [9.627, 5.042, 20.051], [1.089, 0.69, 21.996], [2.836, 4.823, 22.291], [4.588, 5.937, 21.998], [2.77, 0.45, 18.627], [4.489, 9.778, 17.943], [6.341, 3.451, 23.759], [1.114, 1.372, 19.236], [8.092, 0.69, 21.992], [1.33, 6.475, 17.015], [8.381, 9.529, 14.437], [1.089, 3.412, 21.809], [2.836, 8.702, 23.752], [6.34, 6.262, 23.811], [8.092, 2.157, 23.386], [6.34, 4.824, 22.288], [7.918, 3.903, 19.695], [4.591, 8.662, 21.801], [4.075, 6.973, 18.406], [1.033, 4.371, 18.396], [4.848, 3.448, 16.073], [9.081, 2.509, 18.739], [4.86, 4.457, 17.931], [9.603, 6.94, 15.239], [8.091, 7.409, 23.384], [0.544, 2.219, 16.561], [9.836, 3.449, 23.762], [8.705, 8.612, 16.198], [4.734, 8.545, 19.562], [1.086, 7.41, 23.385], [3.161, 4.702, 19.965], [9.837, 6.258, 23.813], [9.84, 10.071, 22.286], [9.84, 1.006, 23.814], [1.087, 5.938, 21.997], [6.074, 6.13, 17.427], [6.214, 4.804, 20.246], [3.794, 2.075, 18.637], [8.259, 5.365, 15.105], [2.84, 3.452, 23.764], [1.089, 2.156, 23.391], [9.631, 4.364, 13.921], [2.825, 4.047, 16.389], [5.34, 10.232, 16.344], [1.065, 7.26, 15.297], [7.093, 6.347, 11.334], [1.247, 5.711, 14.299], [4.113, 5.902, 12.461], [6.548, 2.364, 19.393], [5.063, 5.518, 13.99], [6.994, 9.754, 16.933], [9.41, 0.007, 17.131], [4.736, 3.781, 14.135], [9.47, 4.06, 11.249], [5.305, 1.519, 16.242], [2.457, 0.309, 13.754], [0.411, 0.241, 16.203], [4.591, 9.578, 14.82], [9.74, 6.613, 11.928], [6.705, 4.366, 16.007], [0.05, 4.993, 12.435], [0.346, 2.653, 18.343], [4.721, 6.018, 15.724], [7.798, 0.693, 18.644]]}, "structure_after_r2SCAN": {"cell_angstrom": [10.5, 10.5, 29.0], "elements": "O Si Si O O Si Si O O Si O O Si O O O O O Si O O O O O O O O O Si O O Si O O O Si Si O O O Si O O O Si O O Si O O Si Si Si O Si O O O O Si O O Si Si Si O Si Si O O O O Hf Hf O Hf Hf O O O Hf Hf O O O O O O O O O O Hf O O O Hf Hf Hf O O O O O O Hf O Hf O O O O O O O O O Hf Hf Hf O O O Hf O O O Hf O O Hf Hf Hf O O Hf O O Hf O O Hf O Hf O O Ti Ti Y O O O Ti O O O O O O Ti O O O Ti Ti O Y", "tags": "10001011111010010011000010101010111011110000100001011100011010100010011012111211221212221212222112122111222112121122222121111112121121222211112211111111111111111111111", "positions_angstrom": [[0.028, 0.243, 9.761], [2.773, 7.508, 6.068], [5.548, 6.995, 6.872], [3.584, 1.217, 7.813], [2.579, 1.233, 10.121], [3.217, 6.475, 8.578], [9.653, 3.635, 9.678], [1.531, 2.888, 13.965], [4.513, 10.07, 9.809], [4.974, 9.196, 11.128], [8.453, 2.561, 9.158], [2.497, 7.604, 7.667], [1.297, 1.45, 13.335], [8.548, 8.969, 5.91], [0.393, 4.509, 6.646], [0.182, 9.052, 15.589], [6.854, 7.806, 7.384], [10.115, 5.268, 9.009], [4.002, 1.053, 9.371], [3.775, 9.142, 12.22], [9.142, 8.653, 8.48], [6.147, 5.694, 6.11], [2.276, 0.732, 5.68], [8.913, 0.657, 7.447], [1.712, 4.883, 11.646], [10.33, 0.14, 5.302], [0.772, 1.579, 11.842], [8.212, 4.478, 7.354], [9.417, 10.223, 13.343], [4.796, 1.503, 5.53], [0.532, 2.795, 9.497], [2.027, 4.667, 6.6], [2.927, 6.692, 10.141], [8.377, 8.591, 11.127], [5.115, 2.167, 9.804], [0.05, 9.358, 8.9], [5.355, 3.79, 9.598], [6.192, 10.047, 11.85], [5.638, 7.782, 10.787], [2.367, 8.276, 14.324], [6.69, 4.342, 6.811], [7.545, 0.778, 5.186], [4.416, 7.71, 5.916], [2.776, 3.269, 6.19], [7.65, 10.104, 11.206], [5.593, 3.934, 7.953], [2.401, 5.958, 5.632], [9.656, 5.201, 7.462], [9.346, 6.672, 6.851], [8.636, 0.482, 12.137], [8.824, 0.057, 5.915], [3.164, 5.449, 11.18], [9.971, 8.16, 11.414], [0.441, 8.308, 10.12], [1.202, 10.078, 6.008], [2.55, 5.073, 8.088], [4.798, 6.534, 8.232], [10.418, 9.116, 12.646], [3.978, 4.372, 10.269], [6.364, 1.635, 5.943], [6.557, 4.573, 10.317], [6.475, 1.238, 7.526], [1.005, 1.446, 10.253], [3.366, 1.736, 6.297], [7.773, 1.135, 8.509], [0.888, 9.844, 7.598], [3.28, 9.464, 13.728], [8.456, 7.984, 7.176], [6.737, 3.186, 5.698], [9.674, 4.704, 16.37], [7.513, 0.13, 9.702], [1.851, 8.677, 5.414], [4.702, 3.488, 19.61], [4.539, 2.268, 23.244], [10.442, 0.79, 14.12], [2.855, 5.458, 17.929], [9.872, 5.852, 18.01], [2.788, 1.119, 23.668], [2.0, 10.529, 16.746], [6.873, 5.858, 13.396], [2.786, 10.185, 22.141], [6.291, 10.184, 22.139], [9.233, 7.781, 18.084], [4.539, 3.521, 21.662], [6.398, 9.83, 19.932], [6.291, 8.811, 23.609], [9.789, 8.81, 23.62], [8.05, 8.773, 21.658], [9.062, 10.093, 19.704], [2.787, 6.372, 23.669], [7.829, 5.378, 18.074], [4.539, 0.796, 21.853], [9.786, 4.93, 22.145], [8.038, 6.048, 21.849], [6.29, 1.119, 23.667], [3.029, 9.823, 19.984], [8.072, 8.451, 19.671], [4.538, 7.518, 23.241], [0.958, 4.123, 15.402], [1.031, 8.772, 21.658], [8.041, 3.523, 21.66], [6.422, 7.618, 18.809], [7.264, 7.113, 16.013], [9.594, 5.134, 19.915], [1.038, 0.799, 21.852], [2.785, 4.932, 22.147], [4.537, 6.046, 21.854], [2.728, 0.558, 18.482], [4.454, 9.9, 17.818], [6.29, 3.56, 23.615], [1.058, 1.451, 19.094], [8.041, 0.799, 21.849], [1.29, 6.576, 16.883], [8.351, 9.619, 14.35], [1.038, 3.521, 21.665], [2.784, 8.811, 23.609], [6.288, 6.37, 23.668], [8.041, 2.266, 23.243], [6.288, 4.932, 22.144], [7.869, 4.009, 19.565], [4.54, 8.771, 21.658], [4.022, 7.094, 18.288], [0.998, 4.461, 18.224], [4.837, 3.509, 15.985], [9.016, 2.613, 18.601], [4.821, 4.572, 17.813], [9.55, 7.027, 15.111], [8.04, 7.518, 23.24], [0.484, 2.308, 16.442], [9.784, 3.558, 23.619], [8.661, 8.684, 16.104], [4.682, 8.661, 19.431], [1.035, 7.519, 23.242], [3.105, 4.808, 19.823], [9.785, 6.367, 23.67], [9.789, 10.18, 22.143], [9.788, 1.115, 23.67], [1.036, 6.047, 21.854], [6.037, 6.242, 17.325], [6.166, 4.918, 20.102], [3.742, 2.188, 18.494], [8.222, 5.431, 14.996], [2.788, 3.561, 23.62], [1.038, 2.265, 23.247], [9.576, 4.384, 13.843], [2.812, 4.134, 16.27], [5.327, 10.313, 16.234], [1.007, 7.341, 15.173], [7.127, 6.37, 11.261], [1.174, 5.772, 14.189], [4.042, 5.972, 12.443], [6.487, 2.483, 19.263], [5.054, 5.573, 13.918], [6.956, 9.79, 16.851], [9.342, 0.11, 17.008], [4.73, 3.833, 14.054], [9.455, 4.061, 11.217], [5.374, 1.601, 16.178], [2.471, 0.398, 13.642], [0.361, 0.327, 16.11], [4.558, 9.646, 14.731], [9.736, 6.63, 11.885], [6.667, 4.442, 15.904], [0.039, 5.004, 12.397], [0.286, 2.748, 18.228], [4.678, 6.098, 15.622], [7.707, 0.812, 18.485]]}, "run_times": ["melt and quench of 2 cells with the learned potential PET-MAD, 64 runs (167 atoms): 3,027 to 7,310 s each on 4 vCPUs (AMD EPYC, Intel Xeon).", "r²SCAN relaxation, 128 runs (167 atoms): 113 to 884 s each on 16 vCPUs (AMD EPYC, Intel Xeon).", "HSE06 single point, 4 runs (167 atoms): 478 to 940 s each on 16 vCPUs (AMD EPYC, Intel Xeon)."]}